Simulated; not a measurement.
{"material": "amorphous Al₂Mg₂O₅ on Si", "family": "amorphous insulators on silicon, germanium and other cubic channels", "design": {"channel": "Si", "host": "Al", "guest": "Mg", "share": 0.5, "nitrogen": 0}, "what": "band alignment of amorphous Al₂Mg₂O₅ and Si(001), as the mean of 10 stacks", "method": "A stack is periodic, with two abrupt interfaces on Si(001), and has no native oxide, interlayer, hydrogen or fixed charge. The insulator has just enough extra anions to take the electrons of the faces' cut bonds. The insulator was melted and quenched between the faces by the learned potential PET-MAD, with every mass set to 25 u, under restraints that keep the channel whole, its back bonds free of anions, the anions apart and the film unpolarised. Then r²SCAN relaxed it for up to about eight steps at one k-point, with the channel's inner planes held, and lined up the two sides by the potentials at their atoms. The insulator's edges are medians over 6 cells of the glass alone, which PET-MAD quenched and r²SCAN relaxed. They are from PBE0 with 1/ε∞ of exact exchange, in one snapshot of PET-MAD's zero-point and 300 K vibrations. The channel's edges are HSE06's at r²SCAN's lattice, with the valence edge raised as spin–orbit coupling raises r²SCAN's. The code is our DFT code, but for the channel's lattice and spin–orbit shift and the glass's ε∞, which are VASP's. The optical permittivity is from r²SCAN in VASP.", "check_against_measurements": {"summary": "This method failed its check, against internal photoemission from one group on 12 channels and photoemission from seven groups on silicon. Between channels, a change in the insulator's conduction edge over the channel's valence edge was 0.68 eV off (root mean square), where 0.5 was allowed and predicting no change gives 0.70. A change of insulator was 0.69 eV off for electrons, against 0.64, and 0.87 for holes, against 0.92. Without silica, both were about twice as far off as predicting no change. Against internal photoemission, the conduction edges of insulators other than silica lay 0.5 eV too low on silicon, on average, and 0.5 eV too high on germanium. Barriers for holes were 0.7 eV too high on average, and Al₂O₃'s and HfO₂'s on silicon 0.9 to 2.3 eV too high. Nine of the alloy channels weren't compared, SiGe among them. The channel's gap, which the barrier for electrons subtracts, is unchecked, as are the density, the permittivity and the bonds.", "properties": {}}, "caveats": ["The potential feels no long-range field, and it sets where the ions near the interface end up, and so the interface's dipole. Melting eight pairs again in r²SCAN moved their mean barriers by up to 0.7 eV, and the standard errors leave that out.", "A stack has a gap if r²SCAN gives it over 0.3 eV at its one k-point. The others are averaged in, and the mean is unsound if they are the majority.", "By our own rule, a cell is partly crystallised if its cations' strongest Bragg peak is over half a perfect crystal's. Glassy ones have 0.15 to 0.4 of it, and some lie between.", "The hybrid's gaps of these glasses can miss those of real films by about 2 eV either way. Silica's is 9.9 eV against a measured 8.9 (Afanas'ev and Stesmans, 2000)."], "against_photoemission": "This very pair wasn't compared. In the check's Al₂O₃ on Si, the insulator's conduction edge over the channel's valence edge is 1.37 eV below the median of 4 series of measurements (whose values span 0.6 eV), and the barrier for holes is 1.87 eV above the median of 6 series of measurements (whose values span 1.0 eV). In the check's Al₂Hf₂O₇ on Si, the insulator's conduction edge over the channel's valence edge is 0.76 eV below one group's measured value, and the barrier for holes is 1.77 eV above one group's measured value. In the check's AlLaO₃ on Si, the insulator's conduction edge over the channel's valence edge is within 0.1 eV of one group's measured value, and the barrier for holes is 0.36 eV above what follows from that group's gap of the insulator. In the check's MgO on Si, the insulator's conduction edge over the channel's valence edge is 0.80 eV below one group's measured value, and the barrier for holes is 0.31 eV above what follows from that group's gap of the insulator. This design may miss by another amount.", "percent_of_stacks_with_a_gap": 100.0, "channel_gap_ev": 1.117, "values": {"electron_barrier_ev": 1.534, "hole_barrier_ev": 3.94, "insulator_gap_ev": 6.592, "density_g_cm3": 2.834, "optical_permittivity": 2.681}, "standard_errors_of_sampling": {"electron_barrier_ev": 0.134, "hole_barrier_ev": 0.142, "insulator_gap_ev": 0.078, "density_g_cm3": 0.048, "optical_permittivity": 0.031}, "standard_deviation_between_stacks_ev": 0.406, "with_the_glass_edges_from": {"r2scan": {"electron_barrier_ev": 0.792, "hole_barrier_ev": 2.056}, "hse06": {"electron_barrier_ev": 0.993, "hole_barrier_ev": 2.908}, "dielectric_dependent_pbe0_at_rest": {"electron_barrier_ev": 1.687, "hole_barrier_ev": 4.175}}, "partly_crystallised_but_counted_with_the_rest": {"stacks": "0 of 10", "cells_of_the_glass": "0 of 6"}, "definitions": "The barrier for holes is the channel's valence edge less the insulator's, and that for electrons is the insulator's conduction edge less the channel's. By our own rule, the glass's valence edge passes over one filled level for every 20 anions, which in oxides usually puts it 0.2 to 0.7 eV under the highest, and with nitrogen can put it further. Its conduction edge passes over up to as many empty levels that are spread over fewer than ten atoms.", "run_times": ["r²SCAN and HSE06 on the channel's crystal in our DFT code (8 atoms): 26 s on 16 vCPUs (Intel Xeon).", "melt, quench and vibrations of the glass with PET-MAD, 6 runs (126 atoms): 1,269 to 2,663 s each on 4 vCPUs (AMD EPYC, Intel Xeon).", "r²SCAN relaxation of the glass in our DFT code, 6 runs (126 atoms): 90 to 244 s each on 16 vCPUs (AMD EPYC, Intel Xeon).", "levels of the glass in our DFT code, once with HSE06 and twice with dielectric-dependent PBE0, 6 runs (126 atoms): 185 to 324 s each on 16 vCPUs (AMD EPYC).", "melt and quench of the insulator on the channel with PET-MAD, 10 runs (248 atoms): 1,133 to 1,748 s each on 16 vCPUs (AMD EPYC).", "r²SCAN relaxation of the stack in our DFT code, 10 runs (248 atoms): 90 to 216 s each on 16 vCPUs (AMD EPYC, Intel Xeon)."]}